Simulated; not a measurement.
{"formula": "Mg2NiTa2O8", "space_group": "C2/c", "property": "lattice thermal conductivity", "of": {"temperature_K": 300}, "method": {"name": "the phonons' Boltzmann equation with three-phonon, four-phonon and isotope scattering but none by spins, and wave-like tunnelling between branches, on forces from r²SCAN+U", "program": "The DFT code, phono3py 4.13 and FourPhonon 1.3, with our own scripts for the force constants", "known_error": "In our test of r²SCAN near 300 K on 44 crystals that are bonded in three dimensions, it lay typically 13% above single crystals' measured values and 50% above polycrystals', and one in ten was off by a factor of 2. None of those was a metal or a magnet, or held hydrogen."}, "notes": ["The crystal is taken as perfectly ordered, and any mixing of its elements on one kind of site, as in a solid solution, would usually lower the conductivity, and greatly if their masses differ widely.", "The conductivity is a mean over directions, for the perfect lattice as it is at 0 K, whether or not that survives to this temperature.", "The force constants were fitted to the forces in 70 randomly displaced supercells, with Born charges found by perturbation theory with PBEsol+U, on the crystal as relaxed in that, with a U of 6.2 eV on Ni.", "The forces are those of the ferromagnetic state that was calculated, at 0 K. Heat that the spins carry is left out, and so is their scattering of phonons. That scattering would lower the lattice's part, above all where the spins are disordered. In our test at 300 K, MnF₂, MnO and MnTe, and NiO and Fe₂O₃ with a U, came out at 0.7 to 1.4 times their measured conductivities, but Cr₂O₃ at 3.4 times.", "The strongest bonds set the cubic forces' share, which says little of a loosely held atom.", "The carriers' medians are weighted by the heat that each mode carries, and that of the free path needn't be the product of the other two. These medians follow whichever modes still carry the heat, so more scattering can raise them.", "Branches are counted from the lowest at each wavevector.", "The phonons' mesh has 210 wavevectors, and a listed mode's share of the heat is that of all its equivalent wavevectors together. The modes nearest Γ also stand for the longer waves that the mesh misses, so their shares, and those of the lowest frequencies, depend on the mesh.", "Tunnelling between branches is in the conductivity, and is left out of the shares of the heat and of the medians.", "The heat capacity and the diffusivity too are the vibrations' alone.", "Wavevectors q are in the reciprocal axes of the conventional cell.", "The values leave out spin–orbit coupling.", "The remaining notes are on the crystal's structure and ground state.", "In our tests on oxides of divalent Mn or Ni, the gap in r²SCAN with a U was mostly too narrow, by up to 1.8 eV.", "r²SCAN+U can choose the wrong magnetic order, or give one to a crystal that really has none."], "caution": "The crystal's structure or ground state is in some doubt; see the notes after the results.", "values": {"conductivity_W_per_m_K": 5.5, "conductivity_by_axis_W_per_m_K": {"a": 4.9, "b": 5.1, "c": 6.5}, "isotopically_pure_conductivity_W_per_m_K": 5.5, "conductivity_in_100_nm_grains_W_per_m_K": 3.7, "conductivity_by_axis_within_one_100_nm_grain_W_per_m_K": {"a": 2.9, "b": 3.7, "c": 4.5}, "frequency_below_which_heat_is_carried_in_100_nm_grains_cm-1": {"50%": 75, "90%": 337}, "percent_of_heat_by_the_lowest_three_branches_in_100_nm_grains": 59, "lattice_thermal_diffusivity_mm2_per_s": 2.0, "isochoric_heat_capacity_MJ_per_m3_K": 2.81, "heat_carriers": {"median_free_path_nm": 40, "median_speed_km_per_s": 2.8, "median_lifetime_ps": 14, "percent_of_heat_capacity_that_carries_half_the_heat": 0.61}, "frequency_below_which_heat_is_carried_cm-1": {"50%": 58, "90%": 248}, "percent_of_heat_by_frequency_cm-1": {"0 to 50": 42, "50 to 100": 36, "100 to 150": 6, "150 to 200": 4, "200 to 250": 2, "250 to 300": 2, "300 to 350": 2, "350 to 400": 2, "over 400": 5}, "percent_of_heat_by_branch": {"1": 27, "2": 26, "3": 19, "4": 3, "5": 5, "6": 1, "7 to 78": 19}, "modes_that_carry_the_most_heat": [{"branch": 3, "at": "q = (1/3, 0, 0)", "equivalent_wavevectors": 2, "frequency_cm-1": 35, "speed_km_per_s": 5.9, "lifetime_ps": 70, "percent_of_heat": 6.8}, {"branch": 2, "at": "q = (0, 0, 1/7)", "equivalent_wavevectors": 2, "frequency_cm-1": 33, "speed_km_per_s": 3.4, "lifetime_ps": 51, "percent_of_heat": 3.1}, {"branch": 1, "at": "q = (1/3, 0, 0)", "equivalent_wavevectors": 2, "frequency_cm-1": 18, "speed_km_per_s": 3.1, "lifetime_ps": 120, "percent_of_heat": 3.1}, {"branch": 1, "at": "q = (0, 0, 1/7)", "equivalent_wavevectors": 2, "frequency_cm-1": 28, "speed_km_per_s": 2.9, "lifetime_ps": 61, "percent_of_heat": 2.9}, {"branch": 2, "at": "q = (1/3, 1/5, 0)", "equivalent_wavevectors": 4, "frequency_cm-1": 42, "speed_km_per_s": 3.0, "lifetime_ps": 26, "percent_of_heat": 2.6}, {"branch": 3, "at": "q = (0, 0, 1/7)", "equivalent_wavevectors": 2, "frequency_cm-1": 58, "speed_km_per_s": 5.7, "lifetime_ps": 15, "percent_of_heat": 2.6}, {"branch": 2, "at": "q = (0, 1/5, 0)", "equivalent_wavevectors": 2, "frequency_cm-1": 39, "speed_km_per_s": 3.2, "lifetime_ps": 36, "percent_of_heat": 2.6}, {"branch": 1, "at": "q = (1/3, 1/5, 0)", "equivalent_wavevectors": 4, "frequency_cm-1": 39, "speed_km_per_s": 2.9, "lifetime_ps": 25, "percent_of_heat": 2.2}], "heat_capacity_weighted_anharmonic_linewidth_percent_of_frequency": 1.6, "cubic_forces_at_classical_thermal_displacements_percent_of_harmonic": 15, "four_phonon_percent_of_heat_carrying_phonons_scattering": 5, "tunnelling_percent_of_conductivity": 10}, "structure": {"cell": {"a": 18.773, "b": 5.912, "c": 5.131, "beta": 89.84}, "sites": [["Mg", "8f", 0.228, 0.1425, 0.2459], ["Ni", "4e", 0, 0.1424, 0.25], ["Ta", "8f", 0.1144, 0.3335, 0.7451], ["O", "8f", 0.0582, 0.1216, 0.5859], ["O", "8f", 0.0694, 0.3875, 0.0832], ["O", "8f", 0.1858, 0.3974, 0.4563], ["O", "8f", 0.1906, 0.1453, 0.8827]], "relaxed_in": "r²SCAN+U (U = 2.4 eV on Ni)", "starting_structure": "a calculated one from the Materials Project"}, "ground_state": {"method": "r²SCAN+U", "program": "dft", "energy_above_hull_meV_per_atom": 28, "magnetic_order": "ferromagnetic", "kind_of_order_is_decided_in_this_method": false}, "notes_on_the_results": {"notes": ["The conductivity would be 4% higher without four-phonon scattering, and unchanged in the relaxation-time approximation.", "Our own correction for the longest sound waves, which phono3py's mesh samples poorly, gives 14% of the conductivity.", "The grains' walls are taken to scatter every phonon. The conductivity in grains includes 0.54 W/(m K) of tunnelling, which was calculated again with the walls' scattering added to the modes' widths. The values by axis within one grain include tunnelling.", "Tunnelling isn't calculated again for the mean values without four-phonon scattering and with one isotope of each element, but is held at 0.54 W/(m K).", "By the fitted force constants, the lowest optical mode at Γ is 85 cm⁻¹, moving the atoms mostly along c, with 85% of its kinetic energy on Ta and 13% on O; and the lowest mode of the waves that double the cell, at the zone-boundary point q = (1, 0, 0), is 48 cm⁻¹, moving the atoms mostly along c, with 67% of its kinetic energy on Ta, 17% on O and 14% on Ni. A mode can be low because its atoms are heavy, so these shares needn't show which atom is held most loosely.", "A separate calculation of its harmonic spectrum, by frozen waves, found no imaginary mode at its own wavevectors.", "The remaining notes are on the crystal's structure and ground state.", "The magnetic order is undecided, since the lowest states are too close to rank with confidence."]}, "run_times": {"this_property": ["Drawing of randomly displaced supercells: 3 s on 4 vCPUs (Intel Xeon).", "r²SCAN+U single point, 46 runs (spin-polarised): from 34 s (78 atoms, 4 k-points) to 5.0 min (104 atoms, 3 k-points) on 4 vCPUs, summing to 95 min.", "r²SCAN+U single point, 22 runs (spin-polarised): from 16 s (78 atoms, 4 k-points) to 66 s (130 atoms, 4 k-points) on 16 vCPUs, summing to 12 min.", "r²SCAN+U single point, 6 runs (spin-polarised): from 3 s (78 atoms, 2×2×2 k-mesh) to 4 s (130 atoms, 4 k-points) on one H100 GPU, summing to 24 s.", "PBEsol+U single point, 2 runs (26 atoms, spin-polarised): 18 s (36 k-points) and 40 s (128 k-points) on 4 vCPUs (Intel Xeon 6975P-C).", "PBEsol+U relaxation (26 atoms, 36 k-points, spin-polarised, 6 steps): 22 s on 4 vCPUs (Intel Xeon 6975P-C).", "PBEsol+U single point with band energies, 3 runs (26 atoms, 128 k-points, spin-polarised): from 41 s (bands at 20 k-points) to 2.3 min (bands at 62 k-points) on 4 vCPUs (Intel Xeon), summing to 3.8 min.", "PBEsol+U DFPT permittivity and Born charges with their ground state (26 atoms, 36 k-points, 192-point k-mesh for the field's response in a reduced basis, spin-polarised): 3.8 min on 32 vCPUs (Intel Xeon).", "phono3py and FourPhonon, phonon Boltzmann transport with three-phonon scattering and randomly sampled four-phonon processes, after a fit of force constants to given forces (26 atoms, 210 three-phonon q-points): 8.7 min on 16 vCPUs (AMD EPYC).", "Together these used 14 vCPU-hours and 24 s of an H100."]}}